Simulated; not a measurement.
{"formula": "Zr2RuPdBi2", "space_group": "I-42d", "property": "large polarons", "method": {"name": "r²SCAN, by Fröhlich's model and Feynman's solution of it, from the band masses, the Born charges and the vibrations at Γ", "program": "dft", "known_error": "In our tests on six simple semiconductors and halides, the electrons' coupling lay within 20% of the value that follows from measurements in five (listed by Devreese, arXiv:cond-mat/0004497) and was half of it in CuCl (whose measured phonon we took from memory), and holes, edges of d or f bands and compounds of Pb, Bi or Po weren't tested."}, "notes": ["Spin–orbit coupling is left out. Where an edge is made of the levels of Bi, other than s levels, it can change that carrier's mass severalfold, and the other values change with the mass.", "Masses are in electron masses, at the polar phonons' energy from each band edge, and α is the Fröhlich coupling. The model leaves out short-range forces, which can trap a carrier whatever its α.", "Here k is in the reciprocal vectors of the cell that is given."], "caution": "Some of these results are doubtful; see the notes after them.", "values": {"electron_frohlich_coupling": 0.303, "electron_polaron_binding_meV": 8.1, "electron_polaron_mass_m_e": 0.76, "hole_frohlich_coupling": 0.275, "hole_polaron_binding_meV": 7.3, "hole_polaron_mass_m_e": 0.61, "mean_longitudinal_polar_phonon_meV": 27}, "structure": {"cell": {"a": 6.45, "c": 12.856}, "sites": [["Zr", "8d", 0.2405, 0.25, 0.125], ["Ru", "4a", 0, 0, 0], ["Pd", "4b", 0, 0, 0.5], ["Bi", "8d", 0.7521, 0.25, 0.125]], "relaxed_in": "r²SCAN", "starting_structure": "a calculated one from the Open Quantum Materials Database"}, "ground_state": {"method": "r²SCAN", "program": "dft", "energy_above_hull_meV_per_atom": 0, "magnetic_order": "none"}, "notes_on_the_results": {"notes": ["ε∞ is 19.18 and ε₀ is 27.4, and 1/ε∞ − 1/ε₀, as a mean over directions, is 0.0157. The longitudinal polar modes that screen most lie between 23 and 29 meV.", "Electrons, at a point near k = (0, 0, 0.73): the conductivity mass is 0.72, and α uses ⟨√m⟩² = 0.72. Summed over the polar modes, α is 0.30, and with a mean phonon of 27 meV the length √(ħ/2mω) is 14.1 Å. The polaron is bound by 8.1 meV, and its mass is 0.76.", "Holes, at Γ: the conductivity mass is 0.59, and α uses ⟨√m⟩² = 0.60, over 3 bands. Summed over the polar modes, α is 0.28, and with a mean phonon of 27 meV the length √(ħ/2mω) is 15.5 Å. The polaron is bound by 7.3 meV, and its mass is 0.61. By direction and band, the masses run from about 0.16 to 2.0 or more, so one mass stands for them only roughly. Another valley at a point near k = (0.49, 0.42, 0.47), 0.15 eV further from the gap, is left out.", "Each band within 0.12 eV of an edge is calculated out to 0.4 Å⁻¹ from it, and interpolated smoothly between the calculated directions. The conductivity mass is from the carriers' mean squared speed in those bands, by Boltzmann's weights. Their kT is set to two fifths of the phonons' energy, so that a parabolic band's current would be carried at that energy.", "For the coupling and the range of masses, a band is taken as a parabola in each direction, which understates α and the polaron's mass where it flattens further out. Where it doesn't reach the phonons' energy, the parabola is fitted where it comes nearest to that, and is rough. In the coupling, a split-off band counts by its Boltzmann factor at 300 K, or is left out if it's over 0.04 eV away and flat in some direction. A polaron's mass is the conductivity mass times the factor that Feynman's whole solution gives for the ellipsoid that best fits its band.", "With so narrow a calculated gap, ε∞ and a light band's mass can be far off, and the polarons' values with them.", "The remaining notes are on the crystal's structure and ground state.", "Spin–orbit coupling narrows the gap in r²SCAN little, if at all. In our tests on such compounds of Pb, Bi or Po, that gap was typically 20 to 30% narrower than HSE06's, which may itself be too wide."]}, "run_times": {"this_property": ["r²SCAN DFPT Γ-point phonons, permittivity and Born charges with their ground state (12 atoms, 5×5×5 k-mesh, further k-points of its own for the field's response): 83 s on 16 vCPUs (AMD EPYC).", "r²SCAN single point with band energies, 6 runs (12 atoms, 5×5×5 k-mesh): from 19 s (bands at 1 k-point) to 37 s (bands at 49 k-points) on 4 vCPUs (Intel Xeon), summing to 2.6 min.", "Together these used 33 vCPU-minutes."]}}